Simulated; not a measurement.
{"formula": "Zr4Ti2In3C3", "space_group": "C2/c", "property": "electric field gradients and quadrupole couplings", "method": {"name": "r²SCAN", "program": "dft", "known_error": "In our tests on 74 crystals, 83 quadrupole couplings of various elements lay typically 10% from the measured ones, and within 25% four times in five, though small ones can be far off."}, "notes": ["The gradients are for atoms at rest. Vzz is the tensor's principal value of largest size. A coupling is the size of eQVzz/h, for the isotope's tabulated quadrupole moment Q (Stone, IAEA, INDC(NDS)-0833, 2021). A site's number counts its element's sites in the structure's order.", "Spin–orbit coupling is left out, which can move the gradients at and beside In. In our tests it moved some heavy elements' by next to nothing, and Bi's in Bi₂Se₃ by over half."], "caution": "Some of these results are doubtful; see the notes after them.", "values": {"sites": {"Zr1": {"Vzz_1e21_V_per_m2": 4.5, "asymmetry": 0.13, "isotope": "91Zr", "quadrupole_coupling_size_MHz": 19.2, "highest_NQR_line_MHz": 5.73}, "Zr2": {"Vzz_1e21_V_per_m2": 4.52, "asymmetry": 0.14, "isotope": "91Zr", "quadrupole_coupling_size_MHz": 19.3, "highest_NQR_line_MHz": 5.75}, "Ti": {"Vzz_1e21_V_per_m2": 3.18, "asymmetry": 0.14, "isotope": "49Ti", "quadrupole_coupling_size_MHz": 19.0, "highest_NQR_line_MHz": 4.06}, "In1": {"Vzz_1e21_V_per_m2": -25.2, "asymmetry": 0.14, "Vzz_axis": "at 90° to its shortest bond (to In)", "isotope": "115In", "quadrupole_coupling_size_MHz": 470, "highest_NQR_line_MHz": 78.1}, "In2": {"Vzz_1e21_V_per_m2": -25.1, "asymmetry": 0.14, "Vzz_axis": "at 90° to its shortest bond (to In)", "isotope": "115In", "quadrupole_coupling_size_MHz": 469, "highest_NQR_line_MHz": 78.0}, "C1": {"Vzz_1e21_V_per_m2": 0.24, "asymmetry": 0.23}, "C2": {"Vzz_1e21_V_per_m2": 0.19, "asymmetry": 0.18}}}, "structure": {"cell": {"a": 9.868, "b": 5.696, "c": 15.105, "beta": 102.57}, "sites": [["Zr", "8f", 0.1117, 0.0814, 0.0846], ["Zr", "8f", 0.2208, 0.0841, 0.4154], ["Ti", "8f", 0.0594, 0.4159, 0.9258], ["In", "4e", 0, 0.8965, 0.25], ["In", "8f", 0.1567, 0.4264, 0.2495], ["C", "4c", 0.25, 0.25, 0], ["C", "8f", 0.0804, 0.2587, 0.5]], "relaxed_in": "r²SCAN", "starting_structure": "a calculated one from the Open Quantum Materials Database"}, "ground_state": {"method": "r²SCAN", "program": "dft", "energy_above_hull_meV_per_atom": 22, "magnetic_order": "none"}, "notes_on_the_results": {"notes": ["By Löwdin's projections, In1's p orbital along the axis of Vzz holds 1.07 electrons, and the two across it 0.64 each on average; In2's p orbital along the axis of Vzz holds 1.07 electrons, and the two across it 0.64 each on average. These counts move charge from anions to cations, so they compare only between sites with like neighbours, and to about 0.03 electron. In our tests such counts followed large changes of a gradient, but not always those of about 10%.", "At Zr1, Zr2, Ti, C1 and C2, a coarser mesh of k-points may change the gradient by up to a quarter, or by 0.04 × 10²¹ V/m² where it is small."]}, "run_times": {"this_property": ["r²SCAN single point with electric field gradients, 2 runs (24 atoms): 33 s (225 k-points) and 62 s (484 k-points) on 16 vCPUs (Intel Xeon).", "r²SCAN single point (24 atoms, 225 k-points): 66 s on 16 vCPUs (Intel Xeon).", "Together these used 43 vCPU-minutes."]}}